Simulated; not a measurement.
{"formula": "AgCrP2Se6", "space_group": "C2", "property": "magnetocrystalline anisotropy and orbital moments", "method": {"name": "r²SCAN with spin–orbit coupling, in the projected form, by second variation", "program": "dft", "known_error": "On insulators with first-row d³ or high-spin d⁵ ions in our tests, it missed the measured anisotropy by up to 0.35 meV per magnetic atom. On eight of those in the DFT code, second variation missed by up to 0.13 meV, which was half of that crystal's measured value, and gave the wrong sign for one with a tiny anisotropy. r²SCAN has no unique form for spins that can tilt. On 60 random magnets with small cells, in the DFT code but with older PAW data and coarser k-meshes, the spin–orbit part in its multicollinear form, which we trust less, differed from the projected form's by a median of 21%, and had the other sign for 6. In the projected form, second variation came within 10% of self-consistent runs for 56 of the 58 of those that had both."}, "notes": ["These values belong to the calculated collinear order, which may well not be the real one, and another order would have others.", "The anisotropy is for 0 K, and includes the dipolar energy. We haven't tested the orbital moments against measurements.", "An element's sites are numbered as they come in the structure.", "The remaining notes are on the crystal's structure and ground state.", "Without a U, the gap in r²SCAN+rVV10 of a compound with moments on an open d shell can be several times too narrow.", "r²SCAN+rVV10 can choose the wrong magnetic order, or give one to a crystal that really has none."], "caution": "Some of these results are doubtful; see the notes after them.", "structure": {"cell": {"a": 6.32, "b": 10.955, "c": 7.023, "beta": 106.64}, "sites": [["Ag", "2a", 0, 0, 0], ["Cr", "2a", 0, 0.6656, 0], ["P", "4c", 0.0521, 0.3329, 0.1639], ["Se", "4c", 0.2192, 0.5093, 0.2534], ["Se", "4c", 0.2257, 0.6744, 0.7499], ["Se", "4c", 0.2442, 0.8143, 0.2503]], "relaxed_in": "r²SCAN+rVV10", "starting_structure": "a calculated one from the Materials Project"}, "values": {"anisotropy_constant_MJ_per_m3": 0.031, "anisotropy_energy_meV_per_magnetic_atom": 0.046, "easy_axis": "[0.31 0 1]", "hard_axis": "[1 0 0.01]", "direction_is_clear_of_the_known_error": false, "spin_magnetisation_T": 0.15, "orbital_moments_μB": {"spins along [0.31 0 1]": {"Cr": -0.008, "Se1": 0.001, "Se2": 0.001}, "spins along b": {"Cr": 0.005, "Se1": 0.003, "Se2": 0.002}}}, "ground_state": {"method": "r²SCAN+rVV10", "program": "dft", "energy_above_hull_meV_per_atom": 0, "magnetic_order": "ferromagnetic", "kind_of_order_is_decided_in_this_method": false}, "notes_on_the_results": {"notes": ["Spin–orbit coupling is added to the collinear state by second variation. In r²SCAN the spin moments within atomic spheres are Cr 2.90 μB. Without spin–orbit coupling, and on a rough k-mesh, the gap is about 0.9 eV.", "The easiest direction comes out as [0.31 0 1]. Spins along b cost 0.046 meV per magnetic atom more, and along [1 0 0.01], the hardest, 0.061. The barrier between the first two is K = 0.0313 MJ/m³, to within about 0.0222 from the k-points and their smearing. K is too near its error, so which direction is easier isn't settled.", "In meV per magnetic atom, the energy along b less that along [0.31 0 1] is made of +0.049 from spin–orbit coupling in second variation and −0.004 from the dipolar fields between the atoms (without a sample's shape). Half the change in each element's spin–orbit energy is Ag −0.009, Cr +0.049, P −0.001, Se +0.008. That splits what two elements cause together equally between them, and would add up to the first part if second order were exact.", "Orbital moments are means over a site's atoms, projected on orthogonalised (Löwdin) atomic orbitals, in second variation, and positive where parallel to the atom's spin.", "The anisotropy field 2|K|/M would be 0.52 T and the hardness 1.32, but no field, magnetic hardness or energy product is given as a value, since K's sign isn't settled.", "The dipolar part is summed over the spin density of the run without spin–orbit coupling. It leaves out each atom's field on itself, taking an atom to be all the points that lie nearest to it. With touching spheres as the atoms, it would be −0.007 meV per magnetic atom, in place of −0.004.", "In its projected form, r²SCAN sees the spin density only along the direction that is being tested, so a tilt of the spins away from that direction has no exchange field.", "The finest k-mesh has 640 points, with a smearing of 0.05 eV. The directions are compared by their free energies at that smearing. The PAW data and the cutoff, of 528 eV, are the defaults of the DFT code.", "The remaining notes are on the crystal's structure and ground state.", "The magnetic order is undecided, since the lowest states are too close to rank with confidence.", "The gap depends on the order: in r²SCAN+rVV10 and on the same k-points, another state, with opposed spins and no net moment, has a gap that is 0.11 eV wider."]}, "run_times": {"this_property": ["r²SCAN single point (10 atoms, 80 k-points, spin-polarised): 49 s on 4 vCPUs (Intel Xeon).", "NumPy and SciPy, dipolar sum over the spin density: 9 s on 4 vCPUs (Intel Xeon).", "r²SCAN single point with force-theorem magnetic anisotropy, continued from the converged state (10 atoms, 80 k-points, 640-point k-mesh for the non-self-consistent bands, spin-polarised): 7.6 min on 4 vCPUs (Intel Xeon).", "Together these used 34 vCPU-minutes."]}}